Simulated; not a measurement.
{"formula": "PtScF6", "space_group": "P-1", "property": "dielectric response", "method": {"name": "r²SCAN finite displacements for the vibrations and the Born charges, by forces and Berry phases, and HSE06 perturbation theory for the electronic permittivity, at 0 K, in its magnetic order", "program": "dft", "known_error": "In our tests of this method on magnetic insulators in which HSE06 gave a value, most of them with a U, the electronic permittivity was typically 5% from the measured one (12 crystals, whose mean errors reached 10%), and the static one typically 7% (15, many measured at room temperature, whose mean errors reached 21%), but no tested crystal had a moment on a 4d or 5d metal."}, "notes": ["Perturbation theory here doesn't take r²SCAN with spin, so the electronic permittivity is HSE06's, on the same structure.", "The indices and the reflectance, at normal incidence, hold well below the gap and above the vibrations, and the polarisability is by Clausius and Mossotti's relation. A single permittivity is a mean over directions, and the single index and the reflectance follow from the mean electronic permittivity. The principal indices are listed lowest first, and the birefringence is their spread.", "Tensors have x along a and y in the plane of a and b, and a Born tensor is that of the atom at its site's listed position, with a row for each direction of the field. An element's sites are numbered in the structure's order.", "The listed frequencies are harmonic, at Γ and transverse, with each degenerate set given once. Stability away from Γ wasn't calculated.", "The values leave out spin–orbit coupling.", "The remaining notes are on the crystal's structure and ground state.", "The magnetic orders were compared without spin–orbit coupling, which is strong on Pt, and can change which is lowest.", "r²SCAN can choose the wrong magnetic order, or give one to a crystal that really has none."], "caution": "The crystal's structure or ground state is in some doubt; see the notes after the results.", "values": {"static_permittivity": 6.82, "electronic_permittivity": 2.64, "ionic_permittivity": 4.18, "refractive_index": 1.62, "principal_refractive_indices": [1.591, 1.6, 1.68], "birefringence": 0.089, "reflectance_below_the_gap": 0.057, "electronic_polarisability_Å3_per_formula_unit": 9.34, "static_permittivity_tensor": [[6.15, -0.51, 0.35], [-0.51, 6.7, 0.16], [0.35, 0.16, 7.6]], "electronic_permittivity_tensor": [[2.53, 0, 0], [0, 2.65, -0.13], [0, -0.13, 2.73]], "born_charges_e": [{"site": "Pt", "mean": 3.02, "tensor": [[2.97, 0.34, -0.05], [-0.19, 2.86, 0.02], [-0.01, 0.03, 3.24]]}, {"site": "Sc", "mean": 4.25, "tensor": [[3.96, -0.68, -0.03], [0.88, 4.19, -0.27], [-0.11, -0.25, 4.6]]}, {"site": "F1", "mean": -1.14, "tensor": [[-1.3, -0.41, -0.82], [-0.56, -0.86, -0.55], [-0.86, -0.46, -1.26]]}, {"site": "F2", "mean": -1.13, "tensor": [[-1.41, 0.49, 0.89], [0.33, -0.73, -0.35], [0.84, -0.43, -1.25]]}, {"site": "F3", "mean": -1.36, "tensor": [[-0.74, 0.09, -0.04], [-0.11, -1.93, 1.02], [0.08, 1.01, -1.42]]}], "infrared_active_frequencies_cm-1": [116, 161, 200, 211, 215, 226, 269, 346, 356, 462, 515, 518], "permittivity_that_each_adds": [0.55, 0.23, 0.18, 0.16, 0.21, 0.26, 0.42, 0.28, 0.31, 0.82, 0.41, 0.36], "other_optical_frequencies_cm-1": [109, 136, 208, 229, 243, 264, 462, 477, 619], "highest_polar_longitudinal_frequency_cm-1": 667}, "structure": {"cell": {"a": 5.12, "b": 5.118, "c": 5.557, "alpha": 63.66, "beta": 89.53, "gamma": 61.51}, "sites": [["Pt", "1a", 0, 0, 0], ["Sc", "1f", 0.5, 0, 0.5], ["F", "2i", 0.1168, 0.1323, 0.2464], ["F", "2i", 0.2369, 0.149, 0.7485], ["F", "2i", 0.4112, 0.4688, 0.2664]], "relaxed_in": "r²SCAN", "starting_structure": "a calculated one from the Alexandria database"}, "ground_state": {"method": "r²SCAN", "program": "dft", "energy_above_hull_meV_per_atom": 81, "magnetic_order": "antiferromagnetic"}, "notes_on_the_results": {"notes": ["Of the 4.18 that the ions add to the mean permittivity, 0.82 comes from the vibration at 462 cm⁻¹ (kinetic energy 55% F and 45% Sc), 0.55 from that at 116 cm⁻¹ (91% F) and 0.42 from that at 269 cm⁻¹ (62% F, 24% Sc and 14% Pt). The polar vibrations' mean frequency, weighted by what each adds and taken over inverse squares, is 222 cm⁻¹.", "The lowest optical vibration's kinetic energy is 100% F, and the highest one's 100% F.", "The structure's symmetry forbids piezoelectricity.", "For comparison, the crystal was relaxed again and calculated wholly in PBEsol, with a U of 2.5 eV on Pt. Its volume there is 3.3% larger. Its gap on the k-mesh is then 1.76 eV. That gives a mean electronic permittivity of 3.07 and a static one of 7.14, with the lowest vibration at 96 cm⁻¹. That relaxation, and any run in PBEsol with phonons or Berry phases, count in this record's times, but not in its values.", "The remaining notes are on the crystal's structure and ground state.", "Without a U, the gap in r²SCAN of a compound with moments on an open d shell can be several times too narrow."]}, "run_times": {"this_property": ["r²SCAN finite-difference Γ-point phonons with their ground state (16 atoms, 80 k-points, spin-polarised): 8.2 min on 16 vCPUs (Intel Xeon).", "r²SCAN single point with Berry-phase polarisation, 25 runs (16 atoms, 144 k-points, spin-polarised): 16 to 57 s each on 16 vCPUs, summing to 14 min.", "HSE06 single point (16 atoms, 24 k-points, spin-polarised): 42 s on 16 vCPUs (Intel Xeon).", "HSE06 DFPT permittivity and Born charges with their ground state (16 atoms, 24 k-points, further k-points of its own for the field's response, spin-polarised): 7.1 min on 32 vCPUs (Intel Xeon).", "PBEsol+U single point, 4 runs (16 atoms, spin-polarised): from 13 s (24 k-points, light settings) to 22 s (48 k-points) on 4 vCPUs (Intel Xeon), summing to 70 s.", "PBEsol+U single point (16 atoms, 168 k-points, spin-polarised): 23 s on 16 vCPUs (Intel Xeon).", "PBEsol+U search for the lowest filling of the orbitals, 2 runs (16 atoms, 18 k-points, spin-polarised, light settings): 9 to 10 s each on 4 vCPUs (Intel Xeon).", "PBEsol+U relaxation (16 atoms, 48 k-points, spin-polarised, 10 steps): 20 s on 16 vCPUs (Intel Xeon).", "PBEsol+U single point with band energies, 2 runs (16 atoms, 168 k-points, spin-polarised): 26 s (bands at 37 k-points) and 35 s (bands at 132 k-points) on 16 vCPUs (Intel Xeon).", "PBEsol+U DFPT Γ-point phonons, permittivity and Born charges with their ground state (16 atoms, 75 k-points, further k-points of its own for the field's response, spin-polarised): 3.3 min on 16 vCPUs (Intel Xeon).", "Together these used 11 vCPU-hours."]}}